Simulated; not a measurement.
{"subject": "Segregation of Mg to the coincidence interface of Cu(111) with Al-terminated wurtzite AlN(0001)", "series": ["Guests at the coincidence interface of Cu(111) with Al-terminated wurtzite AlN(0001), in which the guest changes", "Mg at the interfaces of Cu (fcc), in which the other material or the faces that meet changes"], "method": "Plane-wave PAW r²SCAN, at a cutoff of 510 eV, with no spin–orbit coupling, zero-point energy or entropy. The periodic cell has 163 sites and one guest for every 0.72 nm² of the interface, 9.1 Å from its images. Its size is fixed, and its second interface, whose atoms are held, is 14.5 Å away across the Cu. The learned potential PET-MAD proposed forms at the interface from 25 starts. r²SCAN relaxed 7 of those forms, mostly the likeliest to be lowest. The perfect crystal, in a cell of 108 sites, was searched likewise. The starts had the guest both on sites and in holes, and an atom that it replaces goes to the perfect crystal. A guest beside a vacancy wasn't tried, and a large one may lie lower there. Nor was it tried on the sites of the AlN or inside that, where it may lie lower. Relaxations ran to 0.015 eV/Å, looser than the program's default, on 6 k-points with a Gaussian smearing of 0.25 eV. Each energy is a single point on 34 k-points, at a smearing of 0.15 eV, with a search for lower electronic states, extrapolated to no smearing. In those the program solves a few k-points and interpolates to the rest, which isn't its default, and the search's trials take a coarser mesh. The other cells' meshes are about as dense. The other methods are such single points on r²SCAN's lowest structures, scaled to their own volume of Cu: PBEsol (480 eV, lengths × 0.9964) and RPBE (480 eV, lengths × 1.0269). Neighbours are an element's atoms up to 1.25 times as far as its nearest. A Bader charge is left out where the program warned that the basins are ill-defined. A segregation energy is a form's energy less that of the guest's lowest form in the perfect crystal, so a negative one means that the interface binds it. Whether the guest would dissolve or precipitate isn't tested.", "known_errors": "In our tests on 6 cases at interfaces, twice the area moved the lowest segregation energy by 0.04 eV on average (8% of the mean size, and at most 0.11 eV), and the change in the work of separation by 0.07 eV on average (8% of the mean size, and at most 0.18 eV). Harder searches on other potentials found a form over 0.05 eV lower, in the bulk or at the interface, in none of 20 random cases, and on the faces in 4 of 20. None of those tests had a compound wire or SiO2. ", "lab_check": "Too few measurements could be compared to pass or fail our segregation energies at interfaces. Against the only one, a loosely measured enthalpy at Al's interface with Al₂O₃, r²SCAN bound the guest too weakly, by 57% of the measured size.", "clean_interface": {"method": "r²SCAN", "surface_cells_of_wire_and_partner": [13, 9], "angle_between_their_shortest_lattice_vectors_deg": 13.9, "wire_strain_percent": 0, "partner_principal_strains_percent": [-2.2, -2.2], "wire_thickness_A": 14.5, "partner_thickness_A": 10.4, "wire_atoms_in_a_full_layer": 13, "wire_atoms_added_at_the_interface": 0, "wires_outer_layers": [{"atoms": 13, "spacing_from_the_partners_first_layer_A": 2.35}], "pairs_across_the_interface": {"Cu-Al": {"shortest_A": 2.49, "within_3.04_A": {"pairs_per_nm2": 26.4, "mean_A": 2.69}}, "Cu-N": {"shortest_A": 2.97}}, "work_of_separation_J_m2": 3.15, "work_of_parting_one_layer_within_the_wire_J_m2": 2.78, "found_by": "learned potentials' searches over translations and the number of the wire's atoms, with the lowest forms relaxed in r²SCAN. The orientation and termination were chosen, and the interface was kept sharp."}, "in_the_perfect_crystal": [{"form": "in place of Cu", "r²SCAN": {"site_without_the_guest": {"neighbours": "12 Cu at a mean 2.53 Å", "Voronoi_volume_A3": 11.4}, "guest_to_neighbours_A": {"Cu": [2.58, 2.58, 2.58, 2.58, 2.58, 2.58, 2.58, 2.58, 2.58, 2.58, 2.58, 2.58]}, "guest_Voronoi_volume_A3": 12.2, "largest_move_of_the_host_A": 0.06, "guest_Bader_charge_e": 1.59, "guest_Hirshfeld_moment_muB": 0.0}, "PBEsol": {"guest_Hirshfeld_moment_muB": 0.0}, "RPBE": {"guest_Hirshfeld_moment_muB": 0.0}}], "at_the_interface": [{"form": "in place of Cu, 3.2 Å from the plane", "such_places_per_nm2": 1.39, "r²SCAN": {"site_without_the_guest": {"neighbours": "12 Cu at a mean 2.55 Å", "Voronoi_volume_A3": 11.7}, "guest_to_neighbours_A": {"Cu": [2.58, 2.58, 2.58, 2.58, 2.58, 2.58, 2.61, 2.61, 2.61, 2.65, 2.65, 2.65]}, "guest_Voronoi_volume_A3": 12.5, "largest_move_of_the_host_A": 0.11, "guest_Bader_charge_e": 1.59, "guest_Hirshfeld_moment_muB": 0.0, "segregation_energy_eV": -0.11}, "PBEsol": {"guest_Hirshfeld_moment_muB": 0.0}, "RPBE": {"guest_Hirshfeld_moment_muB": 0.0}}, {"form": "in place of Cu, 1.1 Å from the plane", "such_places_per_nm2": 4.17, "r²SCAN": {"site_without_the_guest": {"neighbours": "9 Cu at a mean 2.55 Å, 3 Al at a mean 2.90 Å and 1 N at a mean 2.97 Å", "Voronoi_volume_A3": 12.8}, "guest_to_neighbours_A": {"Cu": [2.56, 2.57, 2.59, 2.59, 2.61, 2.61, 2.62, 2.63, 2.64], "Al": [2.85, 2.9, 3.11], "N": [2.9]}, "guest_Voronoi_volume_A3": 13.5, "largest_move_of_the_host_A": 0.15, "guest_Bader_charge_e": 1.58, "guest_Hirshfeld_moment_muB": 0.0, "segregation_energy_eV": -0.06}}, {"form": "in place of Cu, 3.2 Å from the plane", "such_places_per_nm2": 4.17, "r²SCAN": {"site_without_the_guest": {"neighbours": "12 Cu at a mean 2.53 Å", "Voronoi_volume_A3": 11.5}, "guest_to_neighbours_A": {"Cu": [2.57, 2.57, 2.58, 2.58, 2.58, 2.59, 2.59, 2.59, 2.61, 2.62, 2.62, 2.64]}, "guest_Voronoi_volume_A3": 12.4, "largest_move_of_the_host_A": 0.19, "guest_Bader_charge_e": 1.59, "guest_Hirshfeld_moment_muB": 0.0, "segregation_energy_eV": -0.02}}, {"form": "in place of Cu, 3.3 Å from the plane", "such_places_per_nm2": 4.17, "r²SCAN": {"site_without_the_guest": {"neighbours": "12 Cu at a mean 2.53 Å", "Voronoi_volume_A3": 11.5}, "guest_to_neighbours_A": {"Cu": [2.56, 2.57, 2.57, 2.58, 2.59, 2.59, 2.59, 2.59, 2.6, 2.62, 2.63, 2.63]}, "guest_Voronoi_volume_A3": 12.3, "largest_move_of_the_host_A": 0.2, "guest_Bader_charge_e": 1.59, "guest_Hirshfeld_moment_muB": 0.0, "segregation_energy_eV": 0.0}}, {"form": "in place of Cu, 3.3 Å from the plane", "such_places_per_nm2": 4.17, "r²SCAN": {"site_without_the_guest": {"neighbours": "12 Cu at a mean 2.53 Å", "Voronoi_volume_A3": 11.5}, "guest_to_neighbours_A": {"Cu": [2.56, 2.56, 2.57, 2.57, 2.58, 2.58, 2.58, 2.61, 2.61, 2.61, 2.61, 2.62]}, "guest_Voronoi_volume_A3": 12.3, "largest_move_of_the_host_A": 0.12, "guest_Bader_charge_e": 1.58, "guest_Hirshfeld_moment_muB": 0.0, "segregation_energy_eV": 0.03}}, {"form": "in place of Cu, 1.1 Å from the plane (the roomiest site)", "such_places_per_nm2": 4.17, "r²SCAN": {"site_without_the_guest": {"neighbours": "9 Cu at a mean 2.55 Å, 3 Al at a mean 2.93 Å and 3 N at a mean 3.48 Å", "Voronoi_volume_A3": 12.8}, "guest_to_neighbours_A": {"Cu": [2.57, 2.58, 2.58, 2.58, 2.59, 2.59, 2.59, 2.59, 2.59], "Al": [2.89, 2.95, 3.31], "N": [3.26, 3.66, 3.73]}, "guest_Voronoi_volume_A3": 13.7, "largest_move_of_the_host_A": 0.14, "guest_Hirshfeld_moment_muB": 0.0, "segregation_energy_eV": 0.1}}, {"form": "in place of Cu, 3.3 Å from the plane (the tightest site)", "such_places_per_nm2": 4.17, "r²SCAN": {"site_without_the_guest": {"neighbours": "12 Cu at a mean 2.52 Å", "Voronoi_volume_A3": 11.4}, "guest_to_neighbours_A": {"Cu": [2.56, 2.57, 2.57, 2.57, 2.58, 2.58, 2.58, 2.58, 2.59, 2.59, 2.59, 2.62]}, "guest_Voronoi_volume_A3": 12.1, "largest_move_of_the_host_A": 0.13, "guest_Bader_charge_e": 1.58, "guest_Hirshfeld_moment_muB": 0.0, "segregation_energy_eV": 0.11}}], "lowest_form": {"segregation_energy_eV": {"r²SCAN": -0.11, "PBEsol": -0.1, "RPBE": -0.13}, "agreement": "The methods agree on the sign. In r²SCAN, PBEsol and RPBE the interface binds the guest. They span 0.03 eV, or 23% of the largest."}, "cohesion": {"method": "The cell is parted between its two materials by 13 Å of vacuum, with a dipole correction, and relaxed. The change in the work of separation is the guest's energy on the faces less that in its lowest form at the interface (Rice and Wang's measure), so a positive one strengthens it and a negative one embrittles it. This is ideal brittle parting, with no plasticity, and it matters only as far as the guest gathers there. r²SCAN relaxed 4 of the potential's forms on the faces. The two materials stay joined at the cell's second interface.", "lab_check": "This sort missed its lab check, of the sign of a guest's effect on adhesion. With the guest in the lowest form that counted on either face, r²SCAN (in some cases r²SCAN+rVV10) had the right sign in 12 of 13 cases where it lowers a measured adhesion, and in 6 of 11 where it raises one (3 of 11 before we found values on oxides' faces unsound, and stopped counting them). With the guest kept on the wire's face those were 9 of 13 and 9 of 11. Most of the measurements are loose, and a bare face can be far more reactive than a real one.", "doubts": ["Some of these results are doubtful; see the notes after them."], "with_the_guest_on_the_face_of_the_wire": {"form": "in place of Cu, 0.6 Å beyond the outermost plane of the face of Cu", "r²SCAN": {"site_without_the_guest": {"neighbours": "9 Cu at a mean 2.52 Å"}, "guest_off_that_site_A": 0.55, "guest_to_neighbours_A": {"Cu": [2.63, 2.63, 2.63, 2.63, 2.64, 2.64, 2.94, 2.94, 2.94]}, "largest_move_of_the_host_A": 0.06, "guest_Bader_charge_e": 1.48, "guest_Hirshfeld_moment_muB": 0.0, "change_in_work_function_eV": -0.22, "segregation_energy_eV": -0.59}, "PBEsol": {"guest_Hirshfeld_moment_muB": 0.0}, "RPBE": {"guest_Hirshfeld_moment_muB": 0.0}, "change_in_work_of_separation_eV_per_guest": {"r²SCAN": -0.48, "PBEsol": -0.52, "RPBE": -0.22}, "at_this_coverage": {"r²SCAN": {"J_m2": -0.11, "percent_of_the_clean_work": -3.4}}, "agreement": "The methods agree on the sign. In r²SCAN, PBEsol and RPBE it lowers the work of separation of the interface. They span 0.30 eV, or 58% of the largest."}, "with_the_guest_on_the_face_of_the_other_material": {"form": "added, 2.2 Å beyond the outermost plane of the face of AlN", "r²SCAN": {"guest_to_neighbours_A": {"Al": [2.79, 2.79, 2.82], "N": [2.99]}, "largest_move_of_the_host_A": 0.28, "guest_Bader_charge_e": 1.0, "guest_Hirshfeld_moment_muB": 0.04, "change_in_work_function_eV": -1.51, "segregation_energy_eV": 0.09}, "PBEsol": {"guest_Hirshfeld_moment_muB": 0.03}, "RPBE": {"guest_Hirshfeld_moment_muB": 0.12}, "change_in_work_of_separation_eV_per_guest": {"r²SCAN": 0.21, "PBEsol": -0.09, "RPBE": 0.19}, "at_this_coverage": {"r²SCAN": {"J_m2": 0.05, "percent_of_the_clean_work": 1.5}}, "agreement": "The methods disagree on the sign. In PBEsol it lowers the work of this parting, which isn't the easiest. In r²SCAN and RPBE it raises the work of this parting, which isn't the easiest. They span 0.30 eV, or 143% of the largest."}, "notes_on_the_results": {"doubts": ["In r²SCAN, PBEsol and RPBE, on the faces, the cell without the guest is magnetic, and the guest can change its moments.", "The clean Cu parts more easily within itself, so this isn't where the joint would break, and its own atoms may also gain by staying on the other face."]}}, "structure": {"about": "The lowest form at the interface, relaxed in r²SCAN, in Å, from the guest outwards. The interface is normal to z.", "cell": [[8.849, 2.19, 0.0], [-6.321, 6.569, 0.0], [0.0, 0.0, 24.834]], "atoms": "Mg 0.00 0.00 0.00; Cu 1.27 2.24 -0.13; Cu -1.29 2.23 -0.11; Cu 2.58 0.00 -0.12; Cu -1.29 -2.24 -0.12; Cu -2.58 -0.02 -0.13; Cu 1.31 -2.22 -0.13; Cu 1.31 -0.74 2.13; Cu -0.01 1.50 2.13; Cu -1.29 -0.77 2.13; Cu -1.28 0.74 -2.20; Cu 0.00 -1.48 -2.20; Cu 1.29 0.74 -2.20; Cu 2.50 1.47 1.92; Cu -2.53 1.43 1.93; Cu 0.03 -2.91 1.92; Cu -2.52 -1.46 -2.18; Cu 0.00 2.91 -2.19; Cu 2.53 -1.45 -2.19; Al 0.01 0.02 4.34; Cu 1.28 3.68 1.92; Cu 3.79 -0.74 2.00; Cu 2.55 -2.95 1.93; Cu -3.83 -0.73 1.93; Cu -2.53 -2.92 2.00; Cu -1.26 3.65 2.01; Cu -3.78 2.18 -0.17; Cu 3.80 -2.18 -0.13; Cu -3.79 0.73 -2.22; Cu 1.27 -3.65 -2.22; Cu -1.27 -3.65 -2.21; Cu -2.53 2.93 -2.20; Cu 2.53 2.92 -2.22; Cu 3.81 0.73 -2.21; Cu -1.26 -0.72 -4.25; Cu 0.01 1.47 -4.25; Cu 1.27 -0.73 -4.25; Cu 5.06 -0.02 -0.13; Cu -5.07 -0.01 -0.17; Cu 0.00 -2.92 -4.27; Cu -2.53 1.47 -4.27; Cu 2.54 1.46 -4.27; Al -0.85 -2.90 4.31; N -1.26 -1.20 4.98; Al -2.94 -0.71 4.32; Al -2.08 2.22 4.31; N 1.69 -0.48 4.98; Al 2.11 -2.18 4.32; N -0.41 1.72 4.98; Al 2.97 0.73 4.31; Al 0.86 2.93 4.32; Cu -5.06 1.46 1.84; Cu 5.06 -1.46 -2.20; Cu -2.53 -2.91 -4.26; Cu -3.78 -0.72 -4.27; Cu -1.26 3.66 -4.26; Cu 3.80 -0.73 -4.26; Cu 2.53 -2.91 -4.27; Cu 1.27 3.65 -4.26; N 0.84 -3.39 4.96; N -3.35 1.00 4.96; N 2.54 2.44 4.96; Cu 0.01 0.01 -6.31; Cu 6.30 -2.19 -0.13; Cu -6.32 2.21 -0.17; Cu -5.05 1.47 -4.28; N 3.80 -2.66 4.97; Al 5.07 -1.44 4.30; Cu -1.26 -2.19 -6.32; Cu -1.26 2.21 -6.31; Cu -2.52 0.01 -6.32; Cu 1.28 -2.18 -6.32; Cu 2.55 0.01 -6.31; N 4.65 0.26 4.97; Al -5.05 1.48 4.33; Cu 1.27 2.20 -6.32; Al -1.26 -1.20 6.88; Al 1.70 -0.47 6.88; Al -0.41 1.72 6.88; N 0.01 0.02 7.49; Cu 3.80 -2.18 -6.32; Al 0.85 -3.39 6.87; Cu -3.79 2.20 -6.34; Al -3.36 0.99 6.87; Al 2.54 2.44 6.87; N -0.84 -2.90 7.49; N -2.94 -0.71 7.49; N 2.12 -2.18 7.49; N -2.09 2.21 7.49; N 2.96 0.74 7.49; N 0.85 2.94 7.48; Cu 5.07 0.01 -6.32; Cu -5.04 0.01 -6.34; Al 3.80 -2.66 6.87; Al 4.64 0.26 6.87; Cu 0.00 -1.47 -8.35; Cu -1.27 0.77 -8.35; Cu 1.30 0.75 -8.35; N 6.75 -1.93 4.97; Cu -2.50 -1.46 -8.39; Cu 2.54 -1.43 -8.39; Cu -0.01 2.93 -8.39; N -5.05 1.48 7.47; N 5.07 -1.44 7.48; Cu 6.33 -2.18 -6.32; Cu -6.31 2.19 -6.34; Cu -1.27 -3.68 -8.40; Cu 1.25 -3.63 -8.43; Cu -3.77 0.76 -8.43; Cu -2.55 2.97 -8.40; Cu 3.85 0.75 -8.40; Cu 2.55 2.91 -8.43; Al 0.01 0.02 9.38; Al 6.75 -1.93 6.87; Al -0.83 -2.90 9.39; Al -2.94 -0.72 9.39; Al 2.12 -2.17 9.39; Al -2.09 2.21 9.39; Al 2.96 0.74 9.39; Al 0.85 2.94 9.39; Cu 5.07 -1.44 -8.38; N -1.25 -1.19 10.00; N 1.69 -0.47 10.00; N -0.41 1.72 10.00; Cu -1.24 -0.64 -10.37; Cu 1.20 -0.74 -10.37; Cu 0.07 1.43 -10.37; N 0.85 -3.39 9.98; N -3.36 0.99 9.98; N 2.54 2.45 9.98; Al -5.05 1.48 9.38; Al 5.07 -1.44 9.38; Cu -0.15 -2.92 -10.44; Cu -2.45 1.63 -10.44; Cu 2.64 1.35 -10.44; N 3.81 -2.66 10.00; N 4.64 0.25 10.00; Cu -3.65 -0.65 -10.46; Cu 2.42 -2.82 -10.46; Cu 1.26 3.52 -10.46; Cu -2.56 -2.91 -10.45; Cu 3.83 -0.74 -10.45; Cu -1.24 3.71 -10.45; Cu -5.05 1.48 -10.47; Al -1.25 -1.20 11.90; Al 1.69 -0.47 11.90; Al -0.41 1.72 11.90; N 6.75 -1.93 10.00; N 0.01 0.02 -12.24; Al 0.86 -3.39 11.88; Al -3.36 0.99 11.88; Al 2.54 2.45 11.88; N -0.83 -2.90 -12.35; N -2.10 2.20 -12.35; N -2.94 -0.71 -12.35; N 2.95 0.75 -12.35; N 2.12 -2.17 -12.35; N 0.85 2.94 -12.35; Al 3.80 -2.66 11.90; Al 4.64 0.26 11.90; N 5.07 -1.44 -12.26; N -5.05 1.48 12.41; Al 6.75 -1.93 11.90"}, "run_times": ["relaxations with the learned potential PET-MAD, which propose the guest's sites, 3 runs (108 to 163 atoms): 161 to 265 s each on 16 vCPUs (AMD EPYC, Intel Xeon).", "r²SCAN relaxation, 13 runs (108 to 163 atoms): 95 to 1,087 s each on 8 vCPUs (AMD EPYC, Intel Xeon).", "r²SCAN single point, with a search for lower electronic states, in the DFT code (108 atoms): 36 s on one H200.", "r²SCAN single point, with a search for lower electronic states, in the DFT code, 9 runs (108 to 163 atoms): 745 to 2,362 s each on 16 vCPUs (AMD EPYC, AMD EPYC 9755, Intel Xeon).", "PBEsol stresses of the perfect crystal, for its lattice, in the DFT code (1 atoms): 4 s on 16 vCPUs (AMD EPYC).", "PBEsol single point, with a search for lower electronic states, in the DFT code, 3 runs (108 to 163 atoms): 350 to 1,280 s each on 16 vCPUs (AMD EPYC, Intel Xeon).", "PBEsol single point, with a search for lower electronic states, in the DFT code (108 atoms): 22 s on one H200.", "RPBE stresses of the perfect crystal, for its lattice, in the DFT code (1 atoms): 5 s on 16 vCPUs (AMD EPYC).", "RPBE single point, with a search for lower electronic states, in the DFT code, 3 runs (108 to 163 atoms): 466 to 854 s each on 16 vCPUs (Intel Xeon).", "RPBE single point, with a search for lower electronic states, in the DFT code, 5 runs (108 to 164 atoms): 30 to 140 s each on one H100.", "r²SCAN relaxation, 2 runs (163 atoms): 31 to 36 s each on one H100.", "r²SCAN relaxation, 4 runs (163 to 164 atoms): 708 to 2,531 s each on 16 vCPUs (AMD EPYC, Intel Xeon).", "r²SCAN single point, with a search for lower electronic states, in the DFT code, 4 runs (163 to 164 atoms): 97 to 139 s each on one H100.", "PBEsol single point, with a search for lower electronic states, in the DFT code, 4 runs (163 to 164 atoms): 68 to 79 s each on one H100."]}